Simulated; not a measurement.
{"formula": "SrSbF7", "space_group": "P-1", "property": "spin–orbit splittings at the band edges", "method": {"name": "r²SCAN with spin–orbit coupling", "program": "dft", "known_error": "In our tests on 11 semiconductors with no atom heavier than tellurium, r²SCAN's split-off energies were typically 5% under the measured ones (in Carrier and Wei, arXiv:cond-mat/0403409), while its gaps are usually too narrow, and its spin splittings have had only one test against measurement (Sakano et al., arXiv:1205.3005)."}, "notes": ["The bands, and so the gap, were made self-consistent with spin–orbit coupling, with no atom moved.", "The crystal has an inversion, which with time reversal keeps every level twofold, so no band's spins are split.", "Coordinates of k are in the reciprocal axes of the conventional cell.", "The remaining notes are on the crystal's structure and ground state.", "The gap of a halide in r²SCAN is typically 25 to 35% too narrow, by our tests."], "caution": "The crystal's structure or ground state is in some doubt; see the notes after the results.", "structure": {"cell": {"a": 4.716, "b": 7.368, "c": 8.068, "alpha": 104.03, "beta": 83.98, "gamma": 98.64}, "sites": [["Sr", "2i", 0.2423, 0.3234, 0.3459], ["Sb", "2i", 0.3296, 0.1828, 0.8203], ["F", "2i", 0.0947, -0.0506, 0.8206], ["F", "2i", 0.1923, 0.1822, 0.6064], ["F", "2i", 0.0365, 0.3173, 0.9388], ["F", "2i", 0.2547, 0.6005, 0.5808], ["F", "2i", 0.4266, 0.5914, 0.1969], ["F", "2i", 0.5377, 0.8074, 0.9631], ["F", "2i", 0.6191, 1.0373, 0.705]], "relaxed_in": "r²SCAN", "starting_structure": "a guess, made by putting other elements into another crystal's structure, and relaxing or resizing it with learned potentials"}, "values": {"r²SCAN_gap_without_the_coupling_eV": 4.87, "r²SCAN_gap_with_the_coupling_eV": 4.88, "valence_top_at": "zone-boundary point k = (0, 0, 0.5)", "conduction_bottom_at": "Γ", "valence_spin_splitting_meV": 0, "valence_spin_splitting_coefficient_α_eV_Å": 0, "conduction_spin_splitting_meV": 0, "conduction_spin_splitting_coefficient_α_eV_Å": 0}, "ground_state": {"method": "r²SCAN", "program": "dft", "energy_above_hull_meV_per_atom": 0, "magnetic_order": "none"}, "notes_on_the_results": {"notes": ["Without the coupling, neither edge is a threefold level that lies clear of the other bands, so no split-off energy is given.", "The remaining notes are on the crystal's structure and ground state.", "The crystal's relaxation moved far from the starting structure."]}, "run_times": {"this_property": ["r²SCAN+SOC single point with band energies (18 atoms, 36 k-points, with a search for the band edges over many further k-points): 21 s on 16 vCPUs (AMD EPYC)."]}}